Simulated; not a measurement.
{"formula": "AgSnTe2", "space_group": "R-3m", "property": "optical response and colour of a metal", "method": {"name": "r²SCAN+rVV10", "program": "dft", "known_error": "In our tests on 21 metals, its reflectance near 633 nm missed the measured one by 4 percentage points in the median, but by 19 to 28 in copper, TiN and AuAl₂, and in an earlier test by 38 in VN."}, "notes": ["The spectrum is that of independent particles, without local fields or spin–orbit coupling. The free electrons' damping isn't calculated, but taken as 0.1 eV. The transitions between bands are smeared by 0.1 eV, and their lifetimes, which would smooth peaks and dips, are left out.", "A reflectance is a flat surface's at normal incidence, and the colour is that of its mirror reflection in daylight. They and ε are means over polarisations. The film is free-standing and has that mean ε, and the sunlight is AM1.5G. The sphere is far smaller than the wavelength, and a value for a range is a mean over photon energy. The dip is the lowest clear local minimum from 390 to 750 nm, and its place is only rough.", "r²SCAN+rVV10 puts the filled d bands of Ag too high, so any transitions from them begin too low, in a true metal by some tenths of an eV.", "The lowest plasmon is taken as the first energy at which ε₁ rises through zero with an ε₂ under 2, or under 5 if that zero is sharp. The strongest peak of energy loss can lie far higher."], "caution": "The crystal's structure or ground state is in some doubt; see the notes after the results.", "values": {"unscreened_plasma_energy_of_free_electrons_eV": 4.74, "least_unscreened_plasma_energy_over_polarisations_eV": 4.55, "polarisation_of_plasmon_and_onset": "none, as they are those of the mean ε", "lowest_plasmon_eV": 6.41, "interband_onset_eV": null, "reflectance_percent": {"450 nm": 62, "550 nm": 37, "633 nm": 44, "650 nm": 48}, "permittivity_at_633_nm": {"ε1": 2.6, "ε2": 13}, "dip_in_reflectance": {"wavelength_nm": 570, "reflectance_percent": 35}, "interband_ε2": {"0.5 eV": 2.3, "0.75 eV": 2.3, "1 eV": 3.1, "1.25 eV": 7.6, "1.5 eV": 27, "2 eV": 12, "3 eV": 35, "5 eV": 3.7}, "colour_CIELAB": {"L*": 70, "a*": 7, "b*": -20, "C*": 22}, "sunlight_absorbed_by_an_opaque_piece_percent": 48, "daylight_through_a_10_nm_film_percent": 34, "width_of_hyperbolic_range_eV": 0.0, "absorption_of_a_small_sphere_in_water_um2_per_um3": {"400 to 700 nm": 7.8, "700 to 1350 nm": 4.7}, "mean_interband_ε2_from_800_to_2500_nm": 7.6}, "structure": {"cell": {"a": 4.263, "c": 20.75}, "sites": [["Ag", "3a", 0, 0, 0], ["Sn", "3b", 0, 0, 0.5], ["Te", "6c", 0, 0, 0.2539]], "relaxed_in": "r²SCAN+rVV10", "starting_structure": "a calculated one from the Open Quantum Materials Database"}, "ground_state": {"method": "r²SCAN+rVV10", "program": "dft", "energy_above_hull_meV_per_atom": 0, "magnetic_order": "none"}, "notes_on_the_results": {"notes": ["The free electrons' plasma energy is 4.74 eV (4.8 across c and 4.6 along c). The mean ε₁ first rises through zero at 0.95 eV, but with an ε₂ of 5.5 that is too damped to count as a plasmon. The lowest zero that is sharp, or has little loss, is the plasmon at 6.41 eV. By axis, the lowest plasmons are: 6.41 eV (a zero at 0.96 eV is too damped) across c and 6.41 eV (a zero at 0.91 eV is too damped) along c.", "Up to 8 eV, the mean ε₂ of the transitions between bands has local peaks of 30 at 1.6 eV, 39 at 2.8 eV and 6.2 at 7.0 eV. It is already over 1 at 0.3 eV, the lowest energy that is looked at, so no onset is given. A clear window, in which it stays under 1 just above the plasmon, is looked for only where the plasmon lies under 5 eV.", "At 633 nm, depending on the polarisation, it reflects 45% across c and 42% along c, a contrast of 3 points.", "Between 0.5 and 5 eV, a small sphere of it in water absorbs with its most prominent peak at 0.91 eV, where its cross-section for each volume is 16 μm² per μm³ and ε is −3.4 + 5.7i for the polarisation that absorbs most. By 5 eV that cross-section has risen further, to 144. The sphere's plasmon needs ε₁ near −3.5 and a small ε₂.", "The remaining notes are on the crystal's structure and ground state.", "Learned potentials relaxed some other structures of this formula and put them higher, and DFT didn't calculate them, so one may still be lower."]}, "run_times": {"this_property": ["r²SCAN+rVV10 single point with independent-particle optics (4 atoms, 500 k-points, 31 empty bands): 24 min on 4 vCPUs (AMD EPYC)."]}}